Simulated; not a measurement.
{"formula": "Cs2NaSb", "space_group": "P6_3/mmc", "property": "effective masses", "method": {"name": "r²SCAN+rVV10 without spin–orbit coupling or phonons, as the bare bands' conductivity masses, averaged over each edge's carriers at 300 K", "program": "The DFT code and BoltzTraP2 26.3.1", "known_error": "We have no test on bands as narrow as its holes', whose masses depend strongly on the functional, and whose real carriers often hop as small polarons, while in our tests the electrons' masses of 12 semiconductors were 8% off HSE06's."}, "notes": ["A carrier's mass is the harmonic mean over directions.", "The distance to the next band is the least at one k-point, among the states within 0.1 eV of the edge.", "Spin–orbit coupling on its heavy atoms can change the masses markedly.", "Spin–orbit coupling splits a degenerate valence top, and can make the holes' density-of-states mass lighter.", "The remaining notes are on the crystal's structure and ground state.", "Without spin–orbit coupling, a narrow gap in r²SCAN+rVV10 of a compound of Sb, Te, Hg or Tl can be too wide as well as too narrow.", "With spin–orbit coupling a gap in r²SCAN+rVV10 is usually too narrow, so it needn't be nearer the real one than the gap without."], "values": {"electron_mass_mₑ": 0.2, "electron_masses_by_direction_mₑ": {"in the ab plane": 0.18, "along c": 0.27}, "electron_density_of_states_mass_mₑ": 0.2, "effective_density_of_conduction_states_at_300_K_per_cm3": 2.2e+18, "conduction_bottom_at": "Γ", "distance_to_the_next_conduction_band_eV": 1.35, "hole_mass_mₑ": 3.3, "hole_masses_by_direction_mₑ": {"in the ab plane": 3.3, "along c": 3.3}, "hole_density_of_states_mass_mₑ": 11, "effective_density_of_valence_states_at_300_K_per_cm3": 9.3e+20, "valence_top_at": "Γ", "distance_to_the_next_valence_band_eV": 0.0}, "structure": {"cell": {"a": 5.76, "c": 12.361}, "sites": [["Cs", "4f", "1/3", "2/3", 0.5858], ["Na", "2b", 0, 0, 0.25], ["Sb", "2c", "1/3", "2/3", 0.25]], "relaxed_in": "r²SCAN+rVV10", "starting_structure": "a calculated one, made by putting other elements into a structure from the Materials Project or the Crystallography Open Database and relaxing it with the learned potential PET-OMat"}, "ground_state": {"method": "r²SCAN+rVV10", "program": "dft", "energy_above_hull_meV_per_atom": 0, "magnetic_order": "none"}, "notes_on_the_results": {"notes": ["Two bands meet at the valence top, to within 5 meV."]}, "run_times": {"this_property": ["r²SCAN+rVV10 single point with band energies, 3 runs (8 atoms, 108 k-points): from 8 s (bands at 1 k-point) to 15 s (bands at 24 k-points) on 4 vCPUs (Intel Xeon), summing to 34 s.", "r²SCAN+rVV10 single point with band energies, 4 runs (8 atoms, 108 k-points): from 11 s (bands at 126 k-points) to 31 s (bands at 320 k-points) on 16 vCPUs (Intel Xeon), summing to 79 s.", "BoltzTraP2, band interpolation and Boltzmann transport (8 atoms, 6 bands, 248 irreducible k-points): 11 s on 4 vCPUs (AMD EPYC).", "Together these used 24 vCPU-minutes."]}}